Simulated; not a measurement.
{"material": "amorphous Sb₃₂Ge₅Se₆₃", "nominal_atomic_percent": {"Ge": 5.0, "Sb": 32.0, "Se": 63.0}, "how_its_cells_were_made": "A learned potential (a NEP) cooled 6 melts of about 100 atoms (starting temperature 1200 K) at 0.7 K/ps, under 0.3 GPa, and another, PET-MAD, annealed them. VASP, in r²SCAN+rVV10 without spin, then relaxed each glass's atoms and volume at 0 K. The melts were cooled under a load, which was chosen to bring six trial glasses near their measured densities. So fast a quench leaves more disorder than a real glass has, and the composition may really crystallise or unmix.", "cell": "Number 1 of 6. One cell's values scatter about the glass's.", "atoms_in_the_cell": {"Ge": 5, "Sb": 32, "Se": 63}, "structure": {"method": "A learned potential's quench, last relaxed in r²SCAN+rVV10 by our DFT code.", "cubic_cell_side_angstrom": 14.39, "positions_angstrom": {"Ge": [[1.72, 0.41, 0.27], [0.94, 9.66, 8.23], [10.69, 2.23, 2.84], [6.51, 8.21, 5.08], [7.31, 10.62, 10.73]], "Sb": [[8.99, 12.09, 4.77], [5.54, 10.16, 0.12], [2.11, 4.88, 1.01], [12.26, 13.98, 10.49], [8.8, 14.36, 0.84], [8.02, 7.61, 1.8], [8.85, 6.21, 8.06], [13.39, 6.34, 2.87], [10.46, 2.97, 9.4], [13.49, 6.06, 8.95], [8.69, 13.66, 8.68], [1.69, 13.21, 8.28], [4.28, 7.33, 12.63], [11.44, 9.35, 0.85], [3.23, 1.83, 5.64], [0.67, 11.73, 12.68], [3.28, 2.17, 11.74], [2.89, 10.8, 4.4], [6.73, 4.14, 13.96], [4.53, 13.57, 2.42], [10.28, 11.45, 12.58], [5.17, 5.15, 5.83], [12.47, 12.88, 2.7], [0.1, 2.07, 9.44], [5.07, 8.16, 8.69], [6.75, 3.63, 2.99], [14.05, 2.84, 4.2], [10.88, 3.97, 14.06], [13.35, 10.21, 5.65], [10.67, 7.11, 11.34], [4.8, 13.25, 10.72], [1.11, 8.51, 0.33]], "Se": [[14.08, 13.61, 14.14], [1.57, 7.16, 2.61], [2.84, 6.98, 9.62], [6.91, 11.93, 12.65], [7.38, 1.51, 9.27], [12.73, 5.54, 11.38], [5.63, 2.27, 0.98], [8.6, 1.11, 3.18], [13.83, 5.24, 5.19], [6.27, 2.69, 5.39], [1.43, 0.58, 2.63], [6.54, 0.75, 11.32], [5.88, 5.66, 8.47], [12.85, 1.9, 11.48], [3.02, 11.47, 1.87], [8.74, 2.69, 13.17], [7.18, 9.63, 6.88], [4.25, 7.71, 5.65], [2.79, 2.58, 3.06], [0.66, 1.48, 6.21], [1.72, 6.46, 13.14], [11.55, 1.18, 0.94], [4.77, 7.57, 0.77], [10.21, 12.2, 1.59], [9.92, 6.41, 13.79], [10.43, 4.51, 2.22], [0.76, 8.26, 6.38], [1.13, 8.48, 10.31], [6.8, 8.29, 10.74], [11.7, 1.93, 4.92], [11.13, 0.57, 8.24], [6.8, 9.52, 3.18], [9.64, 10.54, 10.22], [7.67, 6.16, 5.0], [4.53, 12.65, 5.01], [4.53, 5.03, 3.26], [3.7, 13.86, 13.89], [3.86, 0.24, 8.58], [12.78, 3.6, 8.07], [13.14, 7.54, 14.34], [8.04, 9.2, 14.16], [1.77, 3.83, 10.29], [9.43, 10.14, 6.45], [4.91, 4.21, 12.08], [8.9, 5.36, 10.54], [0.63, 12.1, 4.93], [13.36, 10.96, 8.21], [11.53, 12.63, 5.2], [3.8, 9.87, 12.44], [7.95, 13.98, 6.26], [1.45, 2.57, 13.63], [1.27, 13.58, 10.9], [11.42, 7.38, 8.24], [10.34, 8.27, 2.9], [2.91, 4.16, 6.66], [10.17, 13.99, 12.0], [13.99, 4.3, 1.3], [9.3, 3.81, 7.19], [2.95, 10.94, 8.15], [13.39, 10.4, 2.24], [6.84, 12.62, 1.77], [6.24, 11.89, 9.0], [12.8, 10.73, 11.86]]}}, "density": {"method": "The volume that VASP's r²SCAN+rVV10 gave after the learned potential's quench.", "known_error": "It was about 4% under the measured density in 32 chalcogenide glasses and films.", "g_per_cm3": 5.15}, "thermal_conductivity": {"method": "Calculated by the harmonic theory of Allen and Feldman, in r²SCAN+rVV10 without spin, by our plane-wave PAW DFT code. That relaxed the cell's atoms again at its volume, to 0.003 eV/Å, and found its force constants by perturbation theory, at 300 eV and Γ. They were interpolated to 4×4×4 wavevectors, with the long-ranged forces of the Born charges. A mode's diffusivity sums its couplings to the others by the heat flux, and we gave that sum's delta function a Gaussian's standard deviation of 0.34 meV, which is four spacings of the lower half of the modes. The modes have Bose–Einstein statistics, and the structure is frozen at every temperature. Anharmonicity, the long free paths of sound waves, any electrons' heat and a film's interfaces are left out.", "known_error": "It usually reads low, and it failed its check on changes. For about 35 chalcogenide glasses and films at room temperature, it gave a median of about 0.75 of the measured value, and 0.6 to 1.15 for eight in ten. Most bulk selenides read about 0.7, as did Ge₂Sb₂Te₅, the best-measured film, while one laboratory's films and two Te-rich glasses mostly read high. It followed the changes among bulk Ge–Ga–Se glasses, but among like tellurides it did worse than assuming none. Other temperatures are unchecked, and many such glasses soften or crystallise below 600 K.", "at_300_k_w_per_m_k": 0.17, "along_x_y_and_z_at_300_k_w_per_m_k": [0.182, 0.17, 0.158], "by_temperature_w_per_m_k": {"100 K": 0.152, "150 K": 0.162, "200 K": 0.167, "250 K": 0.169, "300 K": 0.17, "400 K": 0.171, "500 K": 0.172, "600 K": 0.172}}, "run_times": ["r²SCAN+rVV10 relaxation, perturbation theory with a field and Allen–Feldman sums in our DFT code (100 atoms): 1,220 s on 16 vCPUs (AMD EPYC)."]}